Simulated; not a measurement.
{"material": "amorphous SiO₂/largely crystalline HfO₂ with an oxide layer of 75% B and 25% Hg", "family": "dipole layers between amorphous silica and largely crystalline hafnia", "design": {"dopant": "Hg", "codopant": "B", "share": 75}, "added_cations_1e14_per_cm2": {"B": 5.44, "Hg": 1.81}, "method": "Learned potentials made this structure. NEP89 quenched the two films, and PET-MAD relaxed them, and then, with every mass set to 25 u, melted the middle of the stack at 5000 K, held it at 3200 K for 4.5 ps, cooled it to 1400 K in 9 ps and then to 100 K, and relaxed it. r²SCAN at 500 eV (PAW, Γ point, dipole correction) then relaxed it for up to 12 steps, towards 0.12 eV/Å. Atoms tagged 0 stayed where the potentials put them, and those tagged 2 moved as one body. The undoped stacks' and crystalline oxides' values were calculated beforehand in the DFT code, with the same PAW files. A threshold shift is the vacuum step of a blank, which is the same stack with a layer of HfO₂, less this stack's.", "check_against_measurements": "This method missed its check: for six elements, differences between mean shifts were 0.32 V off, where 0.25 was allowed and predicting no change gives 0.44. That supports a large change's direction, and not its size. The other quantities are unchecked. No measured shift was compared for B. No measured shift was compared for Hg.", "limits": "There is no silicon channel, gate metal or fixed charge, and the layer was put at the interface by hand. The potentials have no explicit long-range electrostatics. PET-MAD's energies favour large dipoles more than r²SCAN's do, so it probably exaggerates differences between layers. The slab's free faces can set its gap. The melt's height is fixed by an assumed volume for each oxide, which the added thickness mostly repeats.", "note": "This is one small glass. Its step scatters from glass to glass by 0.6 to 1.2 V, depending on the layer, so only the mean of many is a prediction. A state's shares are as the DFT code divides it among the atoms, and another division would give other shares.", "zero_of_the_shifts": "The blank only adds HfO₂ to HfO₂, which should shift nothing, yet its vacuum step lies 0.26 ± 0.05 V from that of the stack with no layer, for an unknown cause. So the zero of these shifts is unsure by about that much, and those from the blank were mostly more negative than the measured ones.", "threshold_shift_of_all_cells_V": {"mean": -0.563, "standard_error": 0.1, "cells": 96, "mean_from_the_stack_with_no_layer": -0.303}, "r2SCAN": {"vacuum_step_hafnia_less_silica_eV": -1.015, "slab_gap_eV": 2.319, "highest_filled_state_shares": {"O": 0.95, "Si": 0.01, "Hf": 0.04, "B": 0.0, "Hg": 0.0}, "lowest_empty_state_shares": {"O": 0.42, "Si": 0.01, "Hf": 0.02, "B": 0.04, "Hg": 0.52}, "threshold_shift_V": -0.826, "largest_force_left_eV_per_angstrom": 0.694, "dopants": {"B": {"effective_coordination_number": 2.96, "oxygen_bond_angstrom": 1.372, "share_of_its_oxygens_on_Si": 0.18, "share_of_its_oxygens_on_Hf": 0.76}, "Hg": {"effective_coordination_number": 2.8, "oxygen_bond_angstrom": 2.149, "share_of_its_oxygens_on_Si": 0.17, "share_of_its_oxygens_on_Hf": 0.67}}, "Si_O_Si_bridges": 44, "oxygens_on_one_Si": 8, "O_O_bonds": 0}, "structure_from_the_learned_potentials": {"cell_angstrom": [10.5, 10.5, 29.0], "elements": "O Si O Si O O Si Si O Si O Si O O O O Si O O O O Si Si O O O Si O O O O O Si O O O O Si O O O O Si O O Si Si Si O O O Si O O Si O O O O O O Si Si O O O O O Si Si Si Si O Hf O O Hf O O O Hf Hf O O O Hf O Hf O Hf O O Hf O O O O Hf O O O O O Hf Hf O O Hf Hf O O Hf Hf O Hf O O Hf O O O O O O O O Hf O Hf O Hf O O O O O O Hf O O O Hf Hf Hf B B B B O O Hg O O Hg O B O O O B O O O", "tags": "0011100001111100010101111001100101010111011010111111001101100000000000111122222221121211112122221211111121212222222221211112222111221212111121111111111111111111111", "positions_angstrom": [[10.264, 2.8, 5.517], [2.263, 7.018, 7.061], [1.382, 3.27, 14.746], [8.532, 1.849, 13.507], [4.087, 7.269, 10.855], [3.798, 2.827, 8.306], [10.419, 5.594, 7.557], [8.931, 3.667, 6.026], [3.517, 6.931, 6.058], [5.076, 8.108, 11.818], [4.492, 1.187, 10.15], [4.613, 2.747, 9.732], [7.42, 5.004, 12.38], [5.289, 9.467, 10.996], [2.628, 7.058, 8.642], [5.298, 7.05, 7.882], [6.586, 6.3, 8.474], [10.045, 1.583, 12.992], [7.691, 7.498, 8.539], [8.779, 6.577, 10.705], [1.378, 5.684, 6.878], [0.76, 0.548, 12.694], [8.504, 3.306, 16.198], [8.922, 2.557, 9.937], [0.694, 0.206, 11.103], [4.754, 1.205, 6.365], [3.985, 2.627, 6.702], [7.146, 0.644, 10.308], [2.125, 1.401, 13.042], [5.816, 10.239, 8.336], [1.142, 0.468, 6.147], [4.414, 8.126, 13.293], [9.658, 3.0, 8.587], [4.638, 6.132, 17.555], [2.437, 2.69, 6.154], [1.24, 3.51, 11.84], [10.167, 6.987, 8.333], [7.309, 6.153, 11.285], [6.226, 3.026, 9.931], [2.646, 10.055, 15.658], [7.506, 3.908, 5.24], [1.624, 8.354, 10.626], [5.68, 0.087, 9.936], [3.308, 9.922, 7.457], [7.64, 2.342, 12.22], [5.055, 7.336, 6.295], [0.629, 9.502, 10.053], [9.066, 7.516, 9.411], [6.427, 5.74, 9.967], [7.897, 0.521, 14.125], [9.602, 8.935, 9.933], [2.589, 4.385, 11.497], [1.452, 8.335, 6.553], [1.031, 9.946, 8.554], [2.607, 7.14, 10.249], [3.763, 3.82, 10.555], [5.306, 8.948, 6.071], [2.056, 5.783, 10.928], [6.538, 7.426, 11.943], [5.923, 6.235, 5.429], [10.247, 4.506, 8.739], [1.723, 9.815, 7.132], [6.281, 4.722, 6.001], [6.855, 5.044, 7.49], [4.933, 3.802, 6.073], [8.547, 2.899, 7.408], [9.44, 5.187, 6.336], [0.447, 2.175, 8.002], [0.943, 2.064, 6.432], [4.836, 10.209, 7.03], [1.934, 2.99, 13.267], [7.489, 2.197, 10.624], [10.079, 1.94, 18.662], [0.604, 9.474, 15.609], [0.585, 6.363, 23.697], [0.58, 8.805, 23.759], [9.335, 2.417, 23.336], [2.331, 6.412, 21.738], [4.08, 6.362, 23.696], [2.332, 1.165, 21.754], [2.331, 7.658, 23.328], [0.523, 5.825, 17.485], [8.624, 3.084, 14.592], [9.331, 9.137, 21.945], [5.407, 8.064, 19.105], [5.834, 2.417, 23.336], [2.767, 8.601, 19.439], [5.637, 2.835, 19.829], [2.318, 6.06, 18.579], [3.166, 4.153, 18.226], [5.828, 6.416, 21.738], [3.406, 2.528, 19.502], [0.584, 5.0, 22.22], [2.332, 3.883, 21.939], [7.583, 8.805, 23.76], [0.582, 3.562, 23.755], [7.497, 9.655, 20.087], [9.332, 7.661, 23.329], [7.96, 1.995, 16.891], [7.049, 9.939, 17.282], [0.938, 3.96, 18.713], [2.743, 2.787, 16.695], [7.07, 4.244, 19.751], [8.578, 0.622, 18.192], [4.082, 10.252, 22.236], [9.549, 10.463, 16.368], [9.335, 6.413, 21.742], [2.59, 0.686, 19.507], [7.583, 10.253, 22.239], [5.834, 3.888, 21.941], [7.583, 1.12, 23.713], [2.333, 2.415, 23.337], [0.582, 10.252, 22.237], [9.336, 3.883, 21.937], [7.586, 4.999, 22.218], [0.586, 1.118, 23.713], [4.08, 8.803, 23.757], [5.707, 9.941, 18.804], [4.083, 1.117, 23.712], [4.936, 5.244, 15.472], [4.204, 5.002, 20.099], [0.859, 10.264, 20.166], [9.471, 9.246, 18.628], [5.833, 9.141, 21.949], [7.586, 3.562, 23.751], [5.833, 1.169, 21.754], [5.831, 7.659, 23.328], [6.673, 1.35, 19.105], [8.656, 7.917, 19.866], [9.45, 8.271, 15.004], [4.082, 4.999, 22.22], [2.331, 9.138, 21.946], [7.679, 6.672, 18.843], [9.333, 1.164, 21.756], [9.572, 6.207, 16.205], [7.58, 6.365, 23.691], [1.654, 10.476, 17.708], [0.944, 8.671, 18.746], [9.926, 3.732, 17.021], [4.29, 0.025, 20.22], [4.082, 3.56, 23.753], [6.559, 5.235, 18.025], [7.721, 9.506, 15.437], [3.842, 6.964, 19.489], [4.905, 8.398, 14.573], [10.484, 3.116, 18.183], [2.044, 3.626, 15.894], [2.855, 10.386, 16.922], [5.193, 3.634, 18.048], [7.503, 7.412, 15.833], [6.16, 5.101, 13.919], [5.826, 9.349, 14.734], [2.005, 4.926, 16.375], [4.98, 1.808, 15.043], [0.691, 9.777, 13.648], [8.835, 7.204, 15.684], [7.5, 4.527, 16.492], [3.198, 4.066, 13.019], [1.028, 7.887, 16.874], [4.654, 6.385, 16.144], [4.464, 7.631, 15.654], [10.44, 6.966, 19.245], [3.97, 0.132, 17.702]]}, "structure_after_r2SCAN": {"cell_angstrom": [10.5, 10.5, 29.0], "elements": "O Si O Si O O Si Si O Si O Si O O O O Si O O O O Si Si O O O Si O O O O O Si O O O O Si O O O O Si O O Si Si Si O O O Si O O Si O O O O O O Si Si O O O O O Si Si Si Si O Hf O O Hf O O O Hf Hf O O O Hf O Hf O Hf O O Hf O O O O Hf O O O O O Hf Hf O O Hf Hf O O Hf Hf O Hf O O Hf O O O O O O O O Hf O Hf O Hf O O O O O O Hf O O O Hf Hf Hf B B B B O O Hg O O Hg O B O O O B O O O", "tags": "0011100001111100010101111001100101010111011010111111001101100000000000111122222221121211112122221211111121212222222221211112222111221212111121111111111111111111111", "positions_angstrom": [[10.264, 2.8, 5.517], [2.263, 7.018, 7.061], [0.845, 3.467, 14.302], [8.213, 1.857, 13.343], [4.025, 7.263, 10.887], [3.798, 2.827, 8.306], [10.419, 5.594, 7.557], [8.931, 3.667, 6.026], [3.517, 6.931, 6.058], [5.015, 8.16, 11.772], [4.527, 1.265, 10.191], [4.66, 2.791, 9.672], [7.345, 5.163, 12.467], [5.174, 9.52, 10.965], [2.628, 7.058, 8.642], [5.298, 7.05, 7.882], [6.586, 6.3, 8.474], [9.738, 1.563, 12.853], [7.691, 7.498, 8.539], [8.767, 6.616, 10.729], [1.378, 5.684, 6.878], [0.449, 0.506, 12.616], [7.921, 3.186, 16.073], [8.936, 2.532, 9.937], [0.625, 0.23, 11.038], [4.754, 1.205, 6.365], [3.985, 2.627, 6.702], [7.138, 0.631, 10.302], [1.813, 1.34, 13.118], [5.816, 10.239, 8.336], [1.142, 0.468, 6.147], [4.378, 8.215, 13.272], [9.658, 3.0, 8.587], [4.033, 6.225, 17.391], [2.437, 2.69, 6.154], [1.247, 3.322, 11.399], [10.167, 6.987, 8.333], [7.285, 6.242, 11.292], [6.281, 3.036, 9.695], [2.058, 9.905, 15.479], [7.506, 3.908, 5.24], [1.572, 8.343, 10.629], [5.657, 0.118, 9.917], [3.308, 9.922, 7.457], [7.398, 2.478, 12.093], [5.055, 7.336, 6.295], [0.589, 9.49, 10.021], [9.061, 7.515, 9.4], [6.418, 5.768, 9.988], [7.476, 0.539, 13.888], [9.563, 8.951, 9.906], [2.58, 4.315, 11.329], [1.452, 8.335, 6.553], [1.031, 9.946, 8.554], [2.557, 7.131, 10.24], [3.934, 3.944, 10.535], [5.306, 8.948, 6.071], [2.018, 5.752, 10.9], [6.499, 7.543, 11.903], [5.923, 6.235, 5.429], [10.247, 4.506, 8.739], [1.723, 9.815, 7.132], [6.281, 4.722, 6.001], [6.855, 5.044, 7.49], [4.933, 3.802, 6.073], [8.547, 2.899, 7.408], [9.44, 5.187, 6.336], [0.447, 2.175, 8.002], [0.943, 2.064, 6.432], [4.836, 10.209, 7.03], [1.62, 2.955, 12.97], [7.455, 2.207, 10.5], [9.478, 1.857, 18.51], [-0.029, 9.386, 15.438], [-0.224, 6.295, 23.453], [-0.23, 8.737, 23.514], [8.525, 2.349, 23.092], [1.521, 6.344, 21.494], [3.271, 6.294, 23.451], [1.522, 1.097, 21.51], [1.521, 7.59, 23.083], [-0.176, 5.767, 17.229], [8.252, 2.995, 14.509], [8.522, 9.069, 21.701], [4.74, 8.075, 19.018], [5.024, 2.349, 23.092], [2.075, 8.542, 19.223], [4.902, 2.777, 19.661], [1.636, 6.053, 18.292], [2.47, 4.128, 18.071], [5.019, 6.348, 21.493], [2.681, 2.433, 19.214], [-0.226, 4.932, 21.976], [1.522, 3.815, 21.695], [6.773, 8.737, 23.516], [-0.227, 3.494, 23.51], [6.808, 9.626, 19.841], [8.522, 7.593, 23.084], [7.364, 1.862, 16.741], [6.428, 9.914, 17.153], [0.363, 3.853, 18.527], [2.46, 2.767, 16.028], [6.319, 4.188, 19.544], [7.905, 0.542, 18.184], [3.272, 10.184, 21.992], [8.928, 10.397, 16.22], [8.525, 6.345, 21.497], [1.785, 0.643, 19.349], [6.774, 10.185, 21.994], [5.024, 3.82, 21.697], [6.774, 1.052, 23.469], [1.523, 2.347, 23.092], [-0.228, 10.184, 21.993], [8.526, 3.815, 21.693], [6.776, 4.931, 21.974], [-0.224, 1.05, 23.469], [3.27, 8.735, 23.512], [5.014, 9.92, 18.649], [3.274, 1.049, 23.468], [4.575, 5.504, 15.293], [3.406, 4.916, 19.808], [0.064, 10.149, 19.913], [8.763, 9.117, 18.418], [5.024, 9.073, 21.705], [6.776, 3.494, 23.507], [5.023, 1.101, 21.51], [5.022, 7.591, 23.083], [6.01, 1.334, 18.954], [7.906, 7.796, 19.639], [8.872, 8.294, 14.758], [3.272, 4.931, 21.975], [1.521, 9.07, 21.701], [6.928, 6.627, 18.541], [8.523, 1.096, 21.511], [8.838, 6.211, 15.964], [6.771, 6.297, 23.447], [0.965, 10.309, 17.481], [0.237, 8.53, 18.582], [9.288, 3.686, 16.914], [3.504, 0.001, 19.978], [3.272, 3.492, 23.508], [5.863, 5.127, 17.789], [7.204, 9.657, 15.31], [3.182, 6.938, 19.258], [4.46, 8.666, 14.553], [9.869, 3.043, 18.043], [1.566, 3.635, 15.444], [2.183, 10.207, 16.775], [4.474, 3.576, 17.834], [6.847, 7.56, 15.429], [5.973, 5.397, 13.877], [5.036, 9.932, 14.773], [1.382, 4.738, 16.219], [3.733, 1.182, 15.173], [0.232, 9.71, 13.501], [8.188, 7.246, 15.39], [6.882, 4.381, 16.31], [2.963, 3.932, 12.912], [0.34, 7.783, 16.67], [4.214, 6.579, 16.026], [4.096, 7.888, 15.634], [9.694, 6.814, 18.984], [3.286, 0.069, 17.488]]}, "run_times": ["melt and quench of 2 cells with the learned potential PET-MAD, 64 runs (163 atoms): 2,008 to 6,392 s each on 4 vCPUs (AMD EPYC, Intel Xeon).", "r²SCAN relaxation, 120 runs (163 atoms): 135 to 1,587 s each on 16 vCPUs (AMD EPYC, Intel Xeon).", "HSE06 single point, 3 runs (163 atoms): 745 to 1,022 s each on 16 vCPUs (Intel Xeon)."]}